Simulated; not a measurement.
{"formula": "WO3", "space_group": "Pbcn", "property": "Seebeck coefficient against doping and temperature", "of": {"carriers": "holes"}, "method": {"name": "Boltzmann equation at a constant relaxation time, on r²SCAN's bands with spin–orbit coupling", "program": "The DFT code and BoltzTraP2 26.3.1"}, "notes": ["BoltzTraP2 interpolated the bands from 181 k-points that symmetry leaves distinct, and misses further points near the edges by about 2 meV.", "Each mass is that of one parabolic band with as many holes and the same conductivity or Seebeck coefficient.", "The values without an axis are for grains of all orientations side by side.", "While one sign of carrier conducts, the coefficient depends on how the relaxation time changes with energy, and not on its length. The second set of values has scattering in proportion to the density of states, which in doped crystals missed measurements by more, nearly always falling short, and sometimes had the wrong sign.", "Doping only moves the Fermi level in the static crystal's bands, which is crude at 10²¹ per cm³. Phonon drag and polarons are left out, and whether the crystal can be so doped or so heated isn't calculated.", "The remaining notes are on the crystal's structure and ground state.", "A measured crystal that otherwise matches it is reported with a distortion to a lower symmetry, which the calculated one lacks.", "The gap in r²SCAN is typically 20 to 30% too narrow, by our tests."], "caution": "Some of these results are doubtful; see the notes after them.", "values": {"net_doping_per_cm3": [1e+18, 1e+19, 1e+20, 1e+21], "seebeck_coefficient_microvolt_per_K": {"300 K": [758, 560, 362, 173], "600 K": [839, 641, 443, 247], "900 K": [875, 677, 479, 281]}, "seebeck_coefficient_with_scattering_by_density_of_states_microvolt_per_K": {"300 K": [687, 490, 299, 138], "600 K": [801, 603, 406, 218], "900 K": [852, 654, 456, 262]}, "seebeck_coefficient_by_axis_microvolt_per_K": {"a": {"300 K": [762, 564, 367, 181], "600 K": [847, 649, 451, 255], "900 K": [876, 678, 480, 281]}, "b": {"300 K": [789, 591, 395, 206], "600 K": [872, 673, 475, 277], "900 K": [902, 703, 505, 305]}, "c": {"300 K": [744, 546, 348, 155], "600 K": [816, 618, 420, 224], "900 K": [855, 657, 458, 262]}}, "conductivity_over_relaxation_time_1e18_per_ohm_m_s": {"300 K": [0.0096, 0.096, 0.96, 9.6], "600 K": [0.0095, 0.095, 0.95, 9.5], "900 K": [0.0094, 0.094, 0.94, 9.3]}, "conductivity_over_relaxation_time_by_axis_1e18_per_ohm_m_s": {"a": {"300 K": [0.0062, 0.062, 0.62, 6.2], "600 K": [0.0066, 0.066, 0.66, 6.7], "900 K": [0.0066, 0.066, 0.66, 6.6]}, "b": {"300 K": [0.0062, 0.062, 0.63, 7.0], "600 K": [0.0082, 0.082, 0.82, 8.6], "900 K": [0.0092, 0.092, 0.93, 9.5]}, "c": {"300 K": [0.016, 0.16, 1.6, 16], "600 K": [0.014, 0.14, 1.4, 13], "900 K": [0.012, 0.12, 1.2, 12]}}, "fermi_level_below_the_valence_band_top_eV": {"300 K": [-0.15, -0.09, -0.03, 0.04], "600 K": [-0.37, -0.25, -0.13, 0.0], "900 K": [-0.6, -0.42, -0.24, -0.06]}, "conductivity_mass_in_electron_masses": {"300 K": [2.9, 2.9, 2.9, 2.9], "600 K": [3.0, 3.0, 3.0, 3.0], "900 K": [3.0, 3.0, 3.0, 3.0]}, "seebeck_mass_in_electron_masses": {"300 K": [7.7, 7.7, 7.8, 7.6], "600 K": [7.3, 7.3, 7.3, 7.2], "900 K": [6.4, 6.4, 6.4, 6.3]}, "highest_power_factor_over_relaxation_time_1e10_W_per_m_K2_s": {"300 K": 29, "600 K": 58, "900 K": 74}, "doping_at_that_power_factor_per_cm3": {"300 K": 1e+21, "600 K": 1e+21, "900 K": 1e+21}, "seebeck_coefficient_at_that_power_factor_microvolt_per_K": {"300 K": 173, "600 K": 247, "900 K": 281}, "gap_of_these_bands_eV": 1.94}, "structure": {"cell": {"a": 7.338, "b": 7.769, "c": 7.58}, "sites": [["W", "8d", 0.2482, 0.2181, 0.0279], ["O", "8d", 0.0004, 0.2206, 0.9655], ["O", "8d", 0.2144, 0.2424, 0.2594], ["O", "8d", 0.2181, 0.4948, 0.0122]], "relaxed_in": "r²SCAN", "starting_structure": "a calculated one from the Materials Project"}, "ground_state": {"method": "r²SCAN", "program": "dft", "energy_above_hull_meV_per_atom": 0, "magnetic_order": "none"}, "notes_on_the_results": {"notes": ["The bands have a gap of 1.94 eV, against a gap of 2.01 eV without spin–orbit coupling.", "Within 0.3 eV of their top, the valence bands have maxima at Γ (one valley, shared by 2 bands), at Γ (one valley, 0.04 eV lower), at Γ (one valley, 0.09 eV lower) and at Γ (one valley, 0.14 eV lower).", "The highest power factor is sought among the dopings of 10¹⁷ to 10²¹ per cm³ that give the coefficient the carriers' own sign, and leave the Fermi level within 0.5 eV of the gap. At 300, 600 and 900 K it is still rising at one of those limits."], "on_the_method": {"known_error": "In our only tests with gaps over 1 eV in r²SCAN, on three oxides and TiCoSb, whose gaps reach 2.2 eV, it fell short of all 14 measured coefficients, typically by a third."}}, "run_times": {"this_property": ["r²SCAN+SOC single point with band energies, 3 runs (32 atoms, 3×3×3 k-mesh): from 41 s (bands at 26 k-points) to 99 s (bands at 111 k-points) on 16 vCPUs (AMD EPYC), summing to 3.5 min.", "BoltzTraP2, band interpolation and Boltzmann transport (32 atoms, 30 bands, 181 irreducible k-points): 5 s on 4 vCPUs (AMD EPYC).", "BoltzTraP2, band interpolation and search for valleys (32 atoms, 30 bands, 181 irreducible k-points): 2 s on 4 vCPUs (AMD EPYC).", "Together these used 56 vCPU-minutes."]}}